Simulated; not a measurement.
{"formula": "LiTlPdF6", "space_group": "P4_2nm", "property": "refractive index and optical absorption", "method": {"name": "r²SCAN by independent particles, moved to HSE06's gap, without excitons, local fields, phonons or spin–orbit coupling", "program": "dft", "known_error": "We have no test on magnets, and in our tests on 54 other crystals with direct gaps over 1.2 eV, it missed the refractive index measured below the gap by 3% on average."}, "notes": ["In a magnet one shift for all transitions is crude, and those within an ion's own shell, which colour many such crystals, are missing. With Tl, spin–orbit coupling could lower the edge by anything from almost nothing to about 1.2 eV, and no value from this spectrum is corrected for that. If p, d or f levels of Tl form a band edge, spin–orbit coupling mixes them, which can brighten a weak or forbidden transition, though not one that parity forbids.", "Spin–orbit coupling, which is left out, may change the gap and this spectrum.", "The onsets share the error of HSE06's gap. In our one test on a magnet of a 4d or 5d metal HSE06's gap was about 2 eV wider than the measured one, and in 44 magnetic insulators of 3d metals it missed by 0.7 eV on average.", "The remaining notes are on the crystal's structure and ground state.", "r²SCAN can choose the wrong magnetic order, or give one to a crystal that really has none."], "caution": "Some of these results are doubtful; see the notes after them.", "structure": {"cell": {"a": 4.923, "c": 9.941}, "sites": [["Li", "2a", 0, 0, 0], ["Tl", "2a", 0, 0, 0.3331], ["Pd", "2a", 0, 0, 0.6668], ["F", "4c", 0.1884, 0.1884, 0.8412], ["F", "4c", 0.1905, 0.1905, 0.1595], ["F", "4c", 0.2037, 0.2037, 0.5002]], "relaxed_in": "r²SCAN", "starting_structure": "a calculated one from the Alexandria database"}, "values": {"refractive_index_at_long_wavelengths": 1.66, "electronic_permittivity": 2.77, "refractive_index_at_589_nm": 1.7, "refractive_index_at_589_nm_by_polarisation": {"across c": 1.69, "along c": 1.72}, "birefringence_at_long_wavelengths": 0.039, "birefringence_at_589_nm": 0.035, "abbe_number": 21, "onset_of_direct_absorption_at_1_per_μm_eV": 3.62, "onset_above_band_gap_eV": 0.31, "onset_of_direct_absorption_at_10_per_μm_eV": 3.7, "direct_absorption_at_589_nm_per_μm": 0, "efficiency_of_an_ideal_solar_cell_0.5_μm_thick_by_direct_absorption_percent": 1.0}, "ground_state": {"method": "r²SCAN", "program": "dft", "energy_above_hull_meV_per_atom": 35, "magnetic_order": "antiferromagnetic"}, "notes_on_the_results": {"notes": ["Every transition is moved up by 1.45 eV, which makes the least direct gap 3.31 eV, as in HSE06. That is also its band gap.", "The transition across r²SCAN's least direct gap is forbidden or nearly so: its Kane energy 2|p|²/m is under 0.01 eV. The first transition at that point whose mean Kane energy is 1 eV or more lies 2.62 eV higher.", "Direct absorption that is under 1 per μm, but can still matter in a thick piece, begins at the least direct gap of 3.31 eV.", "The polarisations' onsets lie close together: their spread, from where one reaches 1 per μm to where all do, is 0.05 eV.", "Up to 10 eV, the mean ε₂, smoothed by 0.1 eV, has peaks of 1.2 at 3.8 eV, 0.87 at 4.8 eV, 3.2 at 7.2 eV and 1.5 at 8.6 eV.", "The order of its spins splits polarisations that the given structure makes alike, so the spread of the onsets is unsure, and the birefringence may owe something to that order.", "The remaining notes are on the crystal's structure and ground state.", "Without a U, the gap in r²SCAN of a compound with moments on an open d shell can be several times too narrow."]}, "run_times": {"this_property": ["HSE06 single point with band energies (36 atoms, 45 k-points, bands at 8 k-points, spin-polarised): 3.6 min on 32 vCPUs (Intel Xeon).", "r²SCAN single point with independent-particle optics (36 atoms, 96 k-points, 277 bands, k·p interpolation between the k-points, spin-polarised): 4.0 min on 16 vCPUs (Intel Xeon).", "r²SCAN single point with independent-particle optics (36 atoms, 96 k-points, 1 k-point for the optics, 71 empty bands, spin-polarised): 2.5 min on 16 vCPUs (Intel Xeon).", "Together these used 3.7 vCPU-hours."]}}